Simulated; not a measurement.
{"formula": "Ca2Ge(PO4)2·2H2O", "space_group": "P-1", "property": "electric field gradients and quadrupole couplings", "method": {"name": "r²SCAN", "program": "dft", "known_error": "In our tests on 74 crystals, 83 quadrupole couplings of various elements lay typically 10% from the measured ones, and within 25% four times in five, though small ones can be far off."}, "notes": ["The gradients are for atoms at rest. Vzz is the tensor's principal value of largest size. A coupling is the size of eQVzz/h, for the isotope's tabulated quadrupole moment Q (Stone, IAEA, INDC(NDS)-0833, 2021). A site's number counts its element's sites in the structure's order.", "Our tests had no ²H. Where water or a CH₃, NH₃ or NH₄ group turns, a measured coupling is an average, and can be far smaller.", "The remaining notes are on the crystal's structure and ground state.", "The gap in r²SCAN is typically 20 to 30% too narrow, by our tests."], "values": {"sites": {"Ca": {"Vzz_1e21_V_per_m2": -1.25, "asymmetry": 0.57, "isotope": "43Ca", "quadrupole_coupling_size_MHz": 1.23, "highest_NQR_line_MHz": 0.255}, "Ge": {"Vzz_1e21_V_per_m2": -3.98, "asymmetry": 0.68, "isotope": "73Ge", "quadrupole_coupling_size_MHz": 18.9, "highest_NQR_line_MHz": 3.02}, "H1": {"Vzz_1e21_V_per_m2": 2.97, "asymmetry": 0.13, "isotope": "2H", "quadrupole_coupling_size_MHz": 0.205, "highest_NQR_line_MHz": 0.161}, "H2": {"Vzz_1e21_V_per_m2": 2.78, "asymmetry": 0.12, "isotope": "2H", "quadrupole_coupling_size_MHz": 0.192, "highest_NQR_line_MHz": 0.15}, "P": {"Vzz_1e21_V_per_m2": -1.84, "asymmetry": 0.64}, "O1": {"Vzz_1e21_V_per_m2": -12.1, "asymmetry": 0.7, "Vzz_axis": "at 88° to the line to its nearest atom, an H", "isotope": "17O", "quadrupole_coupling_size_MHz": 7.51, "highest_NQR_line_MHz": 2.09}, "O2": {"Vzz_1e21_V_per_m2": 7.85, "asymmetry": 0.13, "Vzz_axis": "towards a neighbouring P", "isotope": "17O", "quadrupole_coupling_size_MHz": 4.86, "highest_NQR_line_MHz": 1.45}, "O3": {"Vzz_1e21_V_per_m2": 8.1, "asymmetry": 0.25, "Vzz_axis": "towards a neighbouring P", "isotope": "17O", "quadrupole_coupling_size_MHz": 5.01, "highest_NQR_line_MHz": 1.49}, "O4": {"Vzz_1e21_V_per_m2": 8.52, "asymmetry": 0.45, "Vzz_axis": "towards a neighbouring P", "isotope": "17O", "quadrupole_coupling_size_MHz": 5.27, "highest_NQR_line_MHz": 1.52}, "O5": {"Vzz_1e21_V_per_m2": 8.24, "asymmetry": 0.28, "Vzz_axis": "towards a neighbouring P", "isotope": "17O", "quadrupole_coupling_size_MHz": 5.1, "highest_NQR_line_MHz": 1.51}}}, "structure": {"cell": {"a": 5.585, "b": 5.939, "c": 6.584, "alpha": 91.21, "beta": 101.38, "gamma": 109.17}, "sites": [["Ca", "2i", 0.3404, 0.6098, 0.232], ["Ge", "1a", 0, 0, 0], ["H", "2i", 0.0755, 0.2911, 0.6409], ["H", "2i", 0.1913, 0.9203, 0.4518], ["P", "2i", 0.3513, 0.7418, 0.7679], ["O", "2i", 0.0719, 0.8332, 0.3197], ["O", "2i", 0.1181, 0.676, 0.8779], ["O", "2i", 0.3077, 0.5422, 0.5952], ["O", "2i", 0.3938, 0.9854, 0.6845], ["O", "2i", 0.4085, 0.2643, 0.0673]], "relaxed_in": "r²SCAN", "starting_structure": "a calculated one from the Open Quantum Materials Database"}, "ground_state": {"method": "r²SCAN", "program": "dft", "energy_above_hull_meV_per_atom": 75, "magnetic_order": "none"}, "notes_on_the_results": {"notes": ["By Löwdin's projections, O1's p orbital along the axis of Vzz holds 1.89 electrons, and the two across it 1.57 each on average; O4's p orbital along the axis of Vzz holds 1.57 electrons, and the two across it 1.77 each on average; O5's p orbital along the axis of Vzz holds 1.55 electrons, and the two across it 1.76 each on average. These counts move charge from anions to cations, so they compare only between sites with like neighbours, and to about 0.03 electron. In our tests such counts followed large changes of a gradient, but not always those of about 10%."]}, "run_times": {"this_property": ["r²SCAN single point with electric field gradients (19 atoms, 210 k-points): 9 s on 16 vCPUs (Intel Xeon).", "r²SCAN single point (19 atoms, 210 k-points): 22 s on 16 vCPUs (Intel Xeon).", "Together these used 8.3 vCPU-minutes."]}}